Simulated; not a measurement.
{"formula": "Mg2Pt2Al3", "space_group": "C2/m", "property": "optical response and colour of a metal", "method": {"name": "r²SCAN", "program": "dft", "known_error": "In our tests on 21 metals, its reflectance near 633 nm missed the measured one by 4 percentage points in the median, but by 19 to 28 in copper, TiN and AuAl₂, and in an earlier test by 38 in VN."}, "notes": ["The spectrum is that of independent particles, without local fields or spin–orbit coupling. The free electrons' damping isn't calculated, but taken as 0.1 eV. The transitions between bands are smeared by 0.1 eV, and their lifetimes, which would smooth peaks and dips, are left out.", "A reflectance is a flat surface's at normal incidence, and the colour is that of its mirror reflection in daylight. They and ε are means over polarisations. The film is free-standing and has that mean ε, and the sunlight is AM1.5G. The sphere is far smaller than the wavelength, and a value for a range is a mean over photon energy.", "The lowest plasmon is taken as the first energy at which ε₁ rises through zero with an ε₂ under 2, or under 5 if that zero is sharp. The strongest peak of energy loss can lie far higher. Over 8 eV ε₁ often grazes zero, so the plasmon can be many eV wide, and another zero could have counted. Its energy hasn't been tested against measurement."], "values": {"unscreened_plasma_energy_of_free_electrons_eV": 5.34, "least_unscreened_plasma_energy_over_polarisations_eV": 3.5, "polarisation_of_plasmon_and_onset": "in the direction in which the crystal conducts best", "lowest_plasmon_eV": 17.32, "interband_onset_eV": null, "reflectance_percent": {"450 nm": 53, "550 nm": 56, "633 nm": 59, "650 nm": 59}, "permittivity_at_633_nm": {"ε1": -1.8, "ε2": 20}, "interband_ε2": {"0.5 eV": 62, "0.75 eV": 39, "1 eV": 24, "1.25 eV": 16, "1.5 eV": 16, "2 eV": 20, "3 eV": 12, "5 eV": 5.4}, "plasmonic_quality_−ε1/ε2_at_633_nm": 0.09, "colour_CIELAB": {"L*": 80, "a*": 1, "b*": 3, "C*": 4}, "sunlight_absorbed_by_an_opaque_piece_percent": 38, "daylight_through_a_10_nm_film_percent": 25, "width_of_hyperbolic_range_eV": 0.0, "absorption_of_a_small_sphere_in_water_um2_per_um3": {"400 to 700 nm": 18, "700 to 1350 nm": 5.8}, "mean_interband_ε2_from_800_to_2500_nm": 29}, "structure": {"cell": {"a": 9.42, "b": 4.07, "c": 6.76, "beta": 112.18}, "sites": [["Mg", "4i", 0.3437, 0, 0.2002], ["Pt", "4i", 0.3669, 0, 0.7908], ["Al", "2a", 0, 0, 0], ["Al", "4i", 0.136, 0, 0.4491]], "relaxed_in": "r²SCAN", "starting_structure": "a calculated one from the Alexandria database"}, "ground_state": {"method": "r²SCAN", "program": "dft", "energy_above_hull_meV_per_atom": 17, "magnetic_order": "none"}, "notes_on_the_results": {"notes": ["The free electrons' plasma energy is 5.34 eV (6.9 along b, 5.1 perpendicular to the ab plane and 3.5 along a). The plasmon is given for light polarised in the direction in which the crystal conducts best. With the transitions between bands, the lowest plasmon lies at 17.32 eV, where that polarisation's ε₁ rises through zero and ε₂, with the free electrons' part, is 0.59.", "Up to 8 eV, the mean ε₂ of the transitions between bands has a local peak of 20 at 1.9 eV. For light polarised in the direction in which the crystal conducts best, the ε₂ of the transitions between bands is already over 1 at 0.3 eV, the lowest energy that is looked at, so no onset is given. A clear window, in which it stays under 1 just above the plasmon, is looked for only where the plasmon lies under 5 eV.", "At 633 nm, by axis, ε is −11 + 15i along b, −3.2 + 17i at 29° from a and 8.6 + 30i at 51° from c. Depending on the polarisation, the reflectance runs from 55 to 67%, a contrast of 12 points.", "The absorption of a small sphere of it in water has no strong, clear peak between 0.5 and 5 eV, but rises to 92 μm² per μm³ by 5 eV. The sphere's plasmon needs ε₁ near −3.5 and a small ε₂.", "From 1.22 eV to 2.19 eV, ε₁ is negative for one polarisation and positive for another. But to count as hyperbolic it has to be larger in size than ε₂ in both, and no such range is 0.05 eV wide. Within that stretch it comes nearest at 1.52 eV, where ε is −15 + 14i along b and 11 + 18i at 54° from c."]}, "run_times": {"this_property": ["r²SCAN single point with independent-particle optics (7 atoms, 525 k-points, 80 bands, k·p interpolation between the k-points): 61 s on 4 vCPUs (AMD EPYC)."]}}